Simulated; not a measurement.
{"formula": "MgNiCo3O8", "space_group": "R-3m", "property": "orbital make-up of the electronic states", "method": {"name": "r²SCAN+U (U = 2.4 eV on Ni and 2.3 eV on Co), with Löwdin's projections of the states", "program": "our DFT code", "known_error": "In our tests on eleven compounds of Cr to Ni, VASP's U, which acts on other orbitals than our DFT code's, gave the d states 1 to 9 points more of the valence edge, in one made the lowest empty state another band's, and moved the d states' centre up by up to 0.4 eV and the anion's p down by up to 0.6 in the five where those were compared, while another choice of orbitals often changes a share by 10 to 60% of itself."}, "notes": ["Our DFT code projects the states on free atoms' orbitals, made orthogonal by Löwdin's method, and our own script averages over energy, so counts and shares are approximate.", "A shell's centre is the mean energy of the middle 80% of its filled states, over all its element's atoms, and its marks are the means around their 10% and 90% points. Its count includes its share of the bonds, so a formally empty shell has one too.", "What a shell has below the lowest energy that is counted, as in the 2s bands of N, O and F, is left out, so its count can be short.", "Energies are from the valence-band top, and states are counted down to −12 eV. A shell may have gaps between its marks, so its centre is a mean and needn't be a level. Weight in a distant band can pull a mark far out, and the centre too.", "The U lowers the filled states of the shell that it acts on and raises the empty ones, so these figures depend on its size.", "The shares of the highest filled and the lowest empty state are means over any states that are degenerate with them. Those within 0.3 eV can differ, since a flatter band nearby can outweigh that state.", "The rest of the states lies in shells that aren't named, such as most elements' outer s, or in no orbital, as between the atoms. Most metals' empty p shells aren't projected on, so their neighbours' counts and shares take in part of that weight.", "The remaining notes are on the crystal's structure and ground state.", "In our tests on oxides, the gap in r²SCAN with a U missed measured ones by 0.5 eV on average, and was about as often too wide as too narrow.", "r²SCAN+U can choose the wrong magnetic order, or give one to a crystal that really has none."], "caution": "The crystal's structure or ground state is in some doubt; see the notes after the results.", "structure": {"cell": {"a": 5.692, "c": 14.594}, "sites": [["Mg", "3a", 0, 0, 0], ["Ni", "3b", 0, 0, 0.5], ["Co", "9d", 0.5, 0, 0.5], ["O", "6c", 0, 0, 0.2326], ["O", "18h", 0.1538, 0.8462, 0.0988]], "relaxed_in": "r²SCAN+U (U = 2.4 eV on Ni and 2.3 eV on Co)", "starting_structure": "a calculated one from the Materials Project"}, "values": {"filled_shells": {"Ni 3d": {"electrons_per_atom": 8.2, "centre_eV": -2.46, "lower_mark_eV": -5.5, "upper_mark_eV": -0.7}, "Co 3d": {"electrons_per_atom": 6.9, "centre_eV": -3.78, "lower_mark_eV": -6.2, "upper_mark_eV": -1.2}, "O 2p": {"electrons_per_atom": 5.0, "centre_eV": -3.34, "lower_mark_eV": -5.9, "upper_mark_eV": -0.9}}, "shares_within_0.3_eV_of_the_valence_band_top_percent": {"O 2p": 60, "Ni 3d": 26, "Co 3d": 12, "the rest": 2}, "shares_within_0.3_eV_of_the_conduction_band_bottom_percent": {"Co 3d": 81, "O 2p": 16, "Ni 3d": 1, "the rest": 1}, "shares_of_the_highest_filled_state_percent": {"O 2p": 70, "Ni 3d": 28, "Co 3d": 1, "the rest": 2}, "shares_of_the_lowest_empty_state_percent": {"Co 3d": 92, "O 2p": 6, "the rest": 1}, "other_spins_edge_below_the_valence_band_top_eV": 0.48, "other_spins_edge_above_the_conduction_band_bottom_eV": 0.1, "top_and_bottom_have_opposite_spins": false}, "ground_state": {"method": "r²SCAN+U", "program": "our DFT code", "energy_above_hull_meV_per_atom": 107, "magnetic_order": "ferrimagnetic", "kind_of_order_is_decided_in_this_method": false}, "notes_on_the_results": {"notes": ["The remaining notes are on the crystal's structure and ground state.", "Another structure of this formula, one from the Materials Project in space group R3m, lies 28 meV per atom below the crystal.", "The magnetic order is undecided, since the lowest states are too close to rank with confidence.", "The electrons with a U may settle in several states, and this is the lowest that a search found in this cell."]}, "run_times": {"this_property": ["Our DFT code, r²SCAN+U single point with density of states (13 atoms, 6×6×6 k-mesh, 12×12×12 k-mesh for the density of states, spin-polarised): 41 s on 16 vCPUs (AMD EPYC)."]}}